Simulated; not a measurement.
{"formula": "NaPuCl4", "space_group": "P4/mmm", "property": "orbital make-up of the electronic states", "method": {"name": "r²SCAN+U (U = 1 eV on Pu), with Löwdin's projections of the states", "program": "dft", "known_error": "We haven't tested it with a U on an f shell, and without a U another choice of orbitals often changes a share by 10 to 60% of itself, and typically moves a centre by 0.1 eV, or by 0.3 for an early metal's d and 0.7 for a metal's p."}, "notes": ["The DFT code projects the states on free atoms' orbitals, made orthogonal by Löwdin's method, and our own script averages over energy, so counts and shares are approximate.", "A shell's centre is the mean energy of the middle 80% of its filled states, over all its element's atoms, and its marks are the means around their 10% and 90% points. Its count includes its share of the bonds, so a formally empty shell has one too.", "Energies are from the valence-band top, and states are counted down to −12 eV, or −17 for Pu 6d and Cl 3p. A shell may have gaps between its marks, so its centre is a mean and needn't be a level. Weight in a distant band can pull a mark far out, and the centre too.", "The U lowers the filled states of the shell that it acts on and raises the empty ones, so these figures depend on its size.", "In reality the 5f states of Pu are much changed by spin–orbit coupling and by correlation, which are left out, so their figures are only a rough guide.", "The shares of the highest filled and the lowest empty state are means over any states that are degenerate with them. Those within 0.3 eV can differ, since a flatter band nearby can outweigh that state.", "The rest of the states lies in shells that aren't named, such as most elements' outer s, or in no orbital, as between the atoms. Most metals' empty p shells aren't projected on, so their neighbours' counts and shares take in part of that weight.", "The d shell of Pu is wide enough to take in part of the neighbours' states, so its weight in the filled states can be too high.", "The remaining notes are on the crystal's structure and ground state.", "With spin–orbit coupling a gap in r²SCAN+U is usually too narrow, so it needn't be nearer the real one than the gap without.", "r²SCAN+U can choose the wrong magnetic order, or give one to a crystal that really has none."], "caution": "The crystal's structure or ground state is in some doubt; see the notes after the results.", "structure": {"cell": {"a": 4.737, "c": 6.824}, "sites": [["Na", "1a", 0, 0, 0], ["Pu", "1d", 0.5, 0.5, 0.5], ["Cl", "4i", 0, 0.5, 0.2606]], "relaxed_in": "r²SCAN+U (U = 1 eV on Pu)", "starting_structure": "a calculated one from the Alexandria database"}, "values": {"filled_shells": {"Pu 6d": {"electrons_per_atom": 1.7, "centre_eV": null, "lower_mark_eV": null, "upper_mark_eV": -2.5}, "Pu 5f": {"electrons_per_atom": 5.2, "centre_eV": -0.83, "lower_mark_eV": -2.1, "upper_mark_eV": -0.2}, "Cl 3p": {"electrons_per_atom": 5.5, "centre_eV": -2.75, "lower_mark_eV": -3.9, "upper_mark_eV": -1.5}}, "shares_within_0.3_eV_of_the_valence_band_top_percent": {"Pu 5f": 88, "Cl 3p": 11, "the rest": 1}, "shares_within_0.3_eV_of_the_conduction_band_bottom_percent": {"Pu 5f": 94, "Cl 3p": 4, "the rest": 1}, "shares_of_the_highest_filled_state_percent": {"Pu 5f": 75, "Cl 3p": 24, "the rest": 1}, "shares_of_the_lowest_empty_state_percent": {"Pu 5f": 98, "Cl 3p": 1, "the rest": 1}, "other_spins_edge_below_the_valence_band_top_eV": 0.88, "other_spins_edge_above_the_conduction_band_bottom_eV": 1.65, "top_and_bottom_have_opposite_spins": false}, "ground_state": {"method": "r²SCAN+U", "program": "dft", "energy_above_hull_meV_per_atom": 26, "magnetic_order": "ferromagnetic", "kind_of_order_is_decided_in_this_method": false}, "notes_on_the_results": {"notes": ["Part of Pu 6d lies far down, among the s bands, which pull its lower mark down to −14.9 eV, and can pull its centre too, which comes out at −6.17 eV, so neither is given as a value.", "The remaining notes are on the crystal's structure and ground state.", "The ground state's moments on plutonium are the spins alone, without the orbital moments that spin–orbit coupling brings. The real moments on plutonium, and their order, may be quite different, or they may vanish.", "The magnetic order is undecided, since the lowest states are too close to rank with confidence.", "An order of the f orbitals strains the crystal by up to 0.9% and shifts atoms by up to 0.03 Å, which is averaged out in the structure that is given.", "The electrons with a U may settle in several states, and this is the lowest that a search found in this cell."]}, "run_times": {"this_property": ["r²SCAN+U single point with density of states (6 atoms, 144 k-points, 1,152-point k-mesh for the density of states, spin-polarised): 38 s on 16 vCPUs (Intel Xeon)."]}}